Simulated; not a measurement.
{"material": "amorphous SiO₂/largely crystalline HfO₂ with an oxide layer of 75% Rb and 25% Ti", "family": "dipole layers between amorphous silica and largely crystalline hafnia", "design": {"dopant": "Ti", "codopant": "Rb", "share": 75}, "added_cations_1e14_per_cm2": {"Rb": 5.44, "Ti": 1.81}, "method": "Learned potentials made this structure. NEP89 quenched the two films, and PET-MAD relaxed them, and then, with every mass set to 25 u, melted the middle of the stack at 5000 K, held it at 3200 K for 4.5 ps, cooled it to 1400 K in 9 ps and then to 100 K, and relaxed it. r²SCAN at 500 eV (PAW, Γ point, dipole correction) then relaxed it for up to 12 steps, towards 0.12 eV/Å. Atoms tagged 0 stayed where the potentials put them, and those tagged 2 moved as one body. The undoped stacks' and crystalline oxides' values were calculated beforehand in the DFT code, with the same PAW files. A threshold shift is the vacuum step of a blank, which is the same stack with a layer of HfO₂, less this stack's.", "check_against_measurements": "This method missed its check: for six elements, differences between mean shifts were 0.32 V off, where 0.25 was allowed and predicting no change gives 0.44. That supports a large change's direction, and not its size. The other quantities are unchecked. No measured shift was compared for Rb. Measured with Ti alone, in other stacks: about +0.25 V for 1 nm of its oxide (Maeng et al., Applied Physics Letters 96, 082905, 2010).", "limits": "There is no silicon channel, gate metal or fixed charge, and the layer was put at the interface by hand. The potentials have no explicit long-range electrostatics. PET-MAD's energies favour large dipoles more than r²SCAN's do, so it probably exaggerates differences between layers. The slab's free faces can set its gap. The melt's height is fixed by an assumed volume for each oxide, which the added thickness mostly repeats.", "note": "This is one small glass. Its step scatters from glass to glass by 0.6 to 1.2 V, depending on the layer, so only the mean of many is a prediction. A state's shares are as the DFT code divides it among the atoms, and another division would give other shares.", "zero_of_the_shifts": "The blank only adds HfO₂ to HfO₂, which should shift nothing, yet its vacuum step lies 0.26 ± 0.05 V from that of the stack with no layer, for an unknown cause. So the zero of these shifts is unsure by about that much, and those from the blank were mostly more negative than the measured ones.", "threshold_shift_of_all_cells_V": {"mean": -1.564, "standard_error": 0.106, "cells": 126, "mean_from_the_stack_with_no_layer": -1.302}, "r2SCAN": {"vacuum_step_hafnia_less_silica_eV": 1.233, "slab_gap_eV": 2.764, "highest_filled_state_shares": {"O": 0.94, "Si": 0.0, "Hf": 0.03, "Rb": 0.02, "Ti": 0.01}, "lowest_empty_state_shares": {"O": 0.66, "Si": 0.21, "Hf": 0.0, "Rb": 0.13, "Ti": 0.0}, "threshold_shift_V": -2.855, "largest_force_left_eV_per_angstrom": 0.098, "dopants": {"Rb": {"effective_coordination_number": 5.63, "oxygen_bond_angstrom": 2.893, "share_of_its_oxygens_on_Si": 0.42, "share_of_its_oxygens_on_Hf": 0.5}, "Ti": {"effective_coordination_number": 3.54, "oxygen_bond_angstrom": 1.803, "share_of_its_oxygens_on_Si": 0.12, "share_of_its_oxygens_on_Hf": 0.62}}, "Si_O_Si_bridges": 48, "oxygens_on_one_Si": 1, "O_O_bonds": 0}, "structure_from_the_learned_potentials": {"cell_angstrom": [10.5, 10.5, 29.0], "elements": "O Si O Si O O O Si Si Si Si O O O O O O O Si O O O O O O O O Si Si O O O Si Si Si Si O O O O O Si O Si Si O O Si O O O Si Si Si O O Si O O O O O O O O O O Si Si O O Si O O O O Hf O Hf O Hf O O O O O O O Hf O O O O Hf O Hf Hf Hf Hf Hf O O O O O O O O Hf Hf O O O O O O O O Hf Hf O O Hf O Hf O O Hf O Hf O Hf O O Hf O Hf O Hf Hf O Hf O O Rb Rb Rb Rb O O O O Ti O O Ti O Rb Rb", "tags": "111000110111011110001100110111010010110011110001111000000001000001000001122112111111121221121221221122221211112111222112122222222112112122121122111111111111111", "positions_angstrom": [[8.114, 5.27, 12.129], [3.314, 1.896, 12.159], [6.404, 2.299, 9.891], [8.991, 2.382, 6.274], [5.299, 9.043, 7.174], [9.316, 6.219, 5.188], [1.678, 10.444, 10.146], [9.134, 1.934, 11.288], [4.609, 7.704, 7.756], [1.825, 5.622, 10.898], [6.246, 2.365, 11.518], [9.485, 3.469, 11.181], [9.418, 9.768, 7.536], [2.488, 0.506, 12.521], [7.1, 5.293, 9.65], [3.283, 6.102, 11.484], [4.399, 5.188, 9.379], [3.86, 3.095, 8.062], [1.38, 1.75, 6.633], [6.755, 5.609, 5.181], [2.781, 3.004, 13.179], [4.582, 7.721, 9.417], [10.026, 8.776, 5.187], [5.055, 3.831, 5.922], [5.967, 3.935, 11.798], [8.734, 1.186, 9.868], [8.08, 2.36, 7.628], [4.475, 6.417, 10.426], [9.628, 5.204, 11.38], [1.344, 7.07, 10.321], [10.437, 7.407, 7.386], [7.668, 1.77, 12.121], [5.292, 5.45, 5.854], [2.692, 6.386, 6.205], [2.662, 0.957, 9.353], [8.342, 5.941, 8.814], [5.792, 6.51, 11.411], [9.606, 5.542, 9.734], [0.071, 2.704, 6.547], [8.96, 0.892, 5.57], [1.991, 4.489, 9.736], [1.161, 0.053, 11.685], [0.714, 5.074, 11.925], [0.21, 7.944, 11.074], [9.948, 10.167, 6.038], [8.339, 5.241, 7.373], [8.464, 3.611, 5.355], [7.493, 1.584, 8.9], [9.645, 7.0, 11.789], [0.775, 9.046, 12.133], [4.977, 1.611, 12.211], [4.161, 2.634, 6.54], [5.199, 0.071, 7.688], [8.218, 5.172, 5.754], [0.951, 0.298, 6.035], [2.693, 2.35, 5.868], [10.4, 7.28, 5.755], [2.547, 5.174, 7.298], [3.906, 0.121, 8.667], [10.041, 8.817, 9.863], [8.208, 7.57, 8.655], [5.4, 6.366, 7.221], [3.919, 6.022, 5.171], [6.625, 0.3, 8.396], [1.715, 1.569, 8.197], [3.111, 2.03, 10.513], [4.995, 1.237, 6.562], [9.597, 8.398, 8.386], [3.162, 4.442, 8.626], [3.12, 7.67, 7.099], [1.366, 6.71, 5.354], [6.789, 5.211, 11.239], [8.258, 9.729, 19.884], [1.918, 9.732, 23.825], [1.919, 6.235, 23.829], [5.472, 8.016, 18.047], [9.572, 4.336, 19.694], [1.916, 2.732, 23.825], [9.52, 8.06, 19.739], [7.478, 3.088, 16.53], [4.198, 1.004, 19.618], [2.151, 3.307, 16.308], [0.057, 8.495, 18.033], [7.048, 5.783, 16.193], [0.253, 0.938, 18.131], [4.323, 4.485, 21.815], [5.49, 9.761, 20.083], [9.573, 4.49, 21.814], [3.069, 7.983, 23.4], [2.786, 0.898, 18.05], [5.564, 0.984, 18.128], [9.576, 7.982, 21.816], [8.017, 0.963, 18.135], [3.066, 0.983, 23.398], [6.844, 0.985, 22.012], [6.539, 6.232, 18.041], [0.483, 9.733, 22.296], [5.734, 6.234, 22.3], [9.367, 0.98, 19.652], [4.068, 8.014, 19.541], [9.57, 0.989, 21.813], [1.598, 4.485, 22.011], [9.609, 9.737, 23.764], [9.607, 2.737, 23.765], [5.464, 2.699, 20.158], [9.611, 6.234, 23.771], [3.106, 6.196, 19.496], [8.014, 7.52, 18.621], [1.623, 9.826, 18.627], [4.23, 4.602, 19.733], [6.848, 4.486, 22.009], [0.272, 9.765, 20.22], [8.256, 2.716, 19.896], [5.376, 4.43, 18.084], [4.319, 0.984, 21.815], [7.17, 6.234, 23.828], [4.36, 9.735, 23.773], [7.698, 9.158, 16.602], [1.494, 2.571, 18.092], [8.315, 0.985, 23.397], [10.124, 8.988, 15.247], [4.36, 6.232, 23.768], [8.319, 7.984, 23.399], [1.603, 7.984, 22.009], [3.066, 4.482, 23.399], [7.167, 2.736, 23.826], [6.85, 7.983, 22.011], [5.73, 2.736, 22.299], [7.169, 9.733, 23.826], [6.859, 9.711, 18.377], [2.986, 9.798, 20.096], [5.731, 9.733, 22.3], [9.578, 6.466, 16.208], [0.326, 2.707, 20.115], [0.48, 2.735, 22.296], [2.97, 3.036, 19.373], [8.317, 4.485, 23.399], [1.594, 0.984, 22.008], [6.844, 2.675, 18.383], [0.482, 6.235, 22.299], [10.385, 6.207, 20.108], [8.857, 4.596, 16.428], [4.325, 7.99, 21.818], [4.357, 2.734, 23.768], [7.807, 7.353, 14.038], [4.979, 3.776, 15.311], [1.688, 6.161, 17.119], [2.261, 9.577, 15.106], [5.624, 6.227, 20.13], [8.02, 4.813, 18.5], [10.413, 4.006, 17.853], [10.355, 1.028, 11.878], [9.352, 8.258, 16.57], [0.918, 1.369, 14.768], [2.825, 8.437, 17.944], [1.268, 2.996, 14.689], [10.102, 3.814, 14.988], [7.064, 9.143, 10.734], [8.775, 0.979, 15.284]]}, "structure_after_r2SCAN": {"cell_angstrom": [10.5, 10.5, 29.0], "elements": "O Si O Si O O O Si Si Si Si O O O O O O O Si O O O O O O O O Si Si O O O Si Si Si Si O O O O O Si O Si Si O O Si O O O Si Si Si O O Si O O O O O O O O O O Si Si O O Si O O O O Hf O Hf O Hf O O O O O O O Hf O O O O Hf O Hf Hf Hf Hf Hf O O O O O O O O Hf Hf O O O O O O O O Hf Hf O O Hf O Hf O O Hf O Hf O Hf O O Hf O Hf O Hf Hf O Hf O O Rb Rb Rb Rb O O O O Ti O O Ti O Rb Rb", "tags": "111000110111011110001100110111010010110011110001111000000001000001000001122112111111121221121221221122221211112111222112122222222112112122121122111111111111111", "positions_angstrom": [[8.156, 5.226, 12.102], [3.467, 1.812, 12.078], [6.494, 2.321, 9.876], [8.991, 2.382, 6.274], [5.299, 9.043, 7.174], [9.316, 6.219, 5.188], [1.676, 10.441, 10.114], [9.226, 1.924, 11.263], [4.609, 7.704, 7.756], [1.836, 5.622, 10.888], [6.346, 2.337, 11.502], [9.542, 3.462, 11.1], [9.418, 9.768, 7.536], [2.647, 0.421, 12.402], [7.107, 5.291, 9.65], [3.293, 6.107, 11.464], [4.409, 5.182, 9.362], [3.86, 3.095, 8.062], [1.38, 1.75, 6.633], [6.755, 5.609, 5.181], [3.035, 2.963, 13.069], [4.595, 7.707, 9.41], [10.026, 8.776, 5.187], [5.055, 3.831, 5.922], [6.007, 3.894, 11.795], [8.801, 1.153, 9.846], [8.08, 2.36, 7.628], [4.493, 6.401, 10.419], [9.66, 5.194, 11.344], [1.367, 7.066, 10.289], [10.437, 7.407, 7.386], [7.769, 1.762, 12.098], [5.292, 5.45, 5.854], [2.692, 6.386, 6.205], [2.666, 0.949, 9.346], [8.342, 5.941, 8.814], [5.803, 6.473, 11.41], [9.624, 5.533, 9.691], [0.071, 2.704, 6.547], [8.96, 0.892, 5.57], [1.998, 4.483, 9.73], [1.237, 0.034, 11.684], [0.729, 5.086, 11.906], [0.237, 7.941, 11.055], [9.948, 10.167, 6.038], [8.339, 5.241, 7.373], [8.464, 3.611, 5.355], [7.542, 1.553, 8.904], [9.653, 6.988, 11.73], [0.812, 9.036, 12.097], [5.112, 1.475, 12.105], [4.161, 2.634, 6.54], [5.199, 0.071, 7.688], [8.218, 5.172, 5.754], [0.951, 0.298, 6.035], [2.693, 2.35, 5.868], [10.4, 7.28, 5.755], [2.547, 5.174, 7.298], [3.906, 0.121, 8.667], [10.064, 8.816, 9.845], [8.208, 7.57, 8.655], [5.4, 6.366, 7.221], [3.919, 6.022, 5.171], [6.625, 0.3, 8.396], [1.715, 1.569, 8.197], [3.186, 2.021, 10.457], [4.995, 1.237, 6.562], [9.597, 8.398, 8.386], [3.162, 4.442, 8.626], [3.12, 7.67, 7.099], [1.366, 6.71, 5.354], [6.814, 5.185, 11.246], [8.956, 9.412, 19.75], [2.632, 9.423, 23.664], [2.633, 5.926, 23.668], [6.145, 7.712, 17.909], [10.252, 4.038, 19.545], [2.63, 2.423, 23.664], [10.216, 7.749, 19.58], [8.111, 2.78, 16.41], [4.874, 0.707, 19.462], [2.764, 3.095, 16.228], [0.722, 8.204, 17.849], [7.623, 5.457, 16.08], [0.914, 0.634, 17.973], [5.037, 4.176, 21.654], [6.182, 9.451, 19.92], [10.286, 4.181, 21.653], [3.783, 7.674, 23.24], [3.445, 0.606, 17.882], [6.221, 0.677, 17.964], [10.29, 7.673, 21.655], [8.675, 0.645, 18.019], [3.779, 0.674, 23.237], [7.558, 0.676, 21.851], [7.187, 5.929, 17.962], [1.197, 9.424, 22.135], [6.448, 5.925, 22.139], [10.05, 0.663, 19.514], [4.739, 7.711, 19.393], [10.283, 0.68, 21.652], [2.312, 4.176, 21.85], [10.323, 9.428, 23.603], [10.321, 2.428, 23.604], [6.166, 2.381, 19.999], [10.325, 5.925, 23.61], [3.79, 5.886, 19.323], [8.678, 7.229, 18.486], [2.31, 9.52, 18.462], [4.892, 4.283, 19.598], [7.562, 4.177, 21.848], [0.97, 9.446, 20.051], [8.959, 2.411, 19.753], [6.038, 4.107, 17.962], [5.033, 0.675, 21.654], [7.884, 5.925, 23.667], [5.074, 9.426, 23.612], [8.344, 8.857, 16.444], [2.145, 2.263, 18.0], [9.028, 0.676, 23.236], [10.775, 8.723, 15.056], [5.074, 5.923, 23.608], [9.033, 7.674, 23.238], [2.317, 7.675, 21.848], [3.779, 4.173, 23.238], [7.881, 2.427, 23.665], [7.564, 7.674, 21.85], [6.444, 2.426, 22.138], [7.883, 9.424, 23.665], [7.547, 9.385, 18.267], [3.67, 9.492, 19.928], [6.445, 9.424, 22.139], [10.158, 6.194, 16.004], [1.032, 2.413, 19.936], [1.194, 2.426, 22.135], [3.666, 2.694, 19.253], [9.031, 4.176, 23.238], [2.308, 0.675, 21.848], [7.517, 2.358, 18.285], [1.196, 5.926, 22.138], [11.075, 5.902, 19.921], [9.441, 4.321, 16.322], [5.039, 7.681, 21.657], [5.071, 2.425, 23.607], [8.0, 7.238, 14.188], [5.602, 3.437, 15.35], [2.302, 5.878, 16.981], [2.868, 9.406, 15.027], [6.302, 5.915, 19.967], [8.676, 4.529, 18.386], [11.039, 3.7, 17.689], [10.449, 1.037, 11.875], [10.02, 7.98, 16.391], [1.501, 1.149, 14.726], [3.502, 8.132, 17.769], [1.783, 2.802, 14.685], [10.61, 3.554, 14.833], [7.134, 9.125, 10.914], [9.413, 0.695, 15.255]]}, "run_times": ["melt and quench of 2 cells with the learned potential PET-MAD, 64 runs (159 atoms): 2,963 to 5,869 s each on 4 vCPUs (AMD EPYC, Intel Xeon).", "r²SCAN relaxation, 126 runs (159 atoms): 98 to 1,283 s each on 16 vCPUs (AMD EPYC, Intel Xeon).", "HSE06 single point, 4 runs (159 atoms): 597 to 708 s each on 16 vCPUs (AMD EPYC)."]}